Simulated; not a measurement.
{"what": "The least recoil energy that knocks OH off a surface, as in sputtering and in the ion step of plasma atomic layer etching", "surface": "bare amorphous HfO₂, then modified (added HBr: 1 in the cell, or 0.8 per nm²)", "kick": "It's given to the group OH, led by its O, along the outward normal. All its atoms get the same velocity, whereas a real collision usually hits one. Of a recoil of the O alone, only 94% would be the motion of the group as a whole, so its threshold could be quite different.", "series": "Other records change the material, its ending, the modifier, its coverage, the kicked atoms or the angle.", "method": "Born–Oppenheimer molecular dynamics in plane-wave PAW DFT, with r²SCAN in VASP, a cutoff of 400 eV and no dipole correction. It has Γ alone, Gaussian smearing of 0.08 eV, whose free energy it follows, and the PAW files Br, H, Hf_pv and O.", "search": "The kicked atoms are given one common velocity, and the rest start still, at 0 K. Velocity Verlet moves them on VASP's forces, with no thermostat and a time step that keeps each move under about 0.1 Å. As bonds stretch, the electrons are solved again from spin-polarised starts, and a lower state is taken. A trial near the threshold then goes back to about where that state became the lower. The energy that it still gains is added to the outward motion of the kicked atoms and their ligands. A trial ends once the leading atom has turned back, or has come clear, with whatever it carries, by 2.5 Å more than the covalent radii's sum and at least 4 Å, or by 0.8 Å less once it's over the whole slab and pulled by under 0.2 eV/Å. One that does neither in 1.6 ps or 700 steps, or that nears the slab's next image, counts as not leaving. One that is clear counts as leaving if it has energy to spare. That is its kinetic energy along the normal, less the binding that remains and the numerical drift of the total energy, of which a hot molecule, or one with atoms that weren't kicked, is charged only its rise's share. The binding comes from the slab and the fragment calculated apart, each neutral and as it stands. Kicks are tried until one that takes it off and one that doesn't lie within 6%. That assumes that a stronger kick never does less, which can fail where the atom runs into others or can take them with it. Where that seemed likely, a weaker kick was tried too.", "limits": "This is one site and one direction, and counts only the first flight. What leaves is taken to be neutral, and the electrons stay in their lowest state that was found. Their total spin is free to change, which a real flight may be too quick for, and would then cost more. There are no vibrations, which would spread the threshold, and no spin–orbit coupling, which would lower it for a heavy open-shell atom. It isn't the ion energy at which sputtering begins, since an ion passes on only part of its energy, and that has to be turned outwards.", "check_against_measurements": "Three thresholds in r²SCAN were checked against electron-beam damage. A threshold's largest part is the energy to free an atom, which was checked by 24 elements' cohesive energies, without zero-point or spin–orbit terms. In r²SCAN those are a mean of 0.36 eV (6%) off, and the differences between elements 0.51 eV (25%), of which 94% have the right sign. The three thresholds meet the marks that were set beforehand, and those differences miss theirs, of 20%. Neither check has a surface of this sort, so it's unchecked.", "slab": "Hf₂₈BrH₇O₅₉, over 119 Å². The slab was cut from a glass that the learned potential PET-MAD-S 1.6 quenched from the melt, and that r²SCAN+rVV10 relaxed to zero stress. Its lower part is held, and carries three split water molecules. That potential placed the water, and annealed the slab, and r²SCAN+rVV10 then chose among several forms. Of the surface before its modification: This is one patch of 1.2 nm² of one glass, whose sites differ from each other and from other patches'. The modified layer is the lowest, in r²SCAN+rVV10 in our DFT code, of those that learned potentials proposed after 5,020 trial structures. A plasma leaves a layer that is less ordered, and often thicker. Its lattice is r²SCAN+rVV10's, from our DFT code. Its free atoms were relaxed in r²SCAN in VASP, to a largest force of 0.03 eV/Å.", "threshold_in_r²SCAN": {"eV": 8.34, "between_eV": [8.0, 8.44], "found": "where the spare energy vanishes, by interpolation", "the_O_leaves_just_above_it_as": "OH", "ratio_to_the_frozen_removal_energy": 1.28, "note": "After a kick of 8.0 eV, OH comes clear, but too slowly along the normal to get away. It then still has 0.7 eV of sideways motion, and wasn't followed further, so it might bounce off, and a kick under this threshold remove it in the end."}, "the_kicked_atoms": {"about": "In r²SCAN, before the kick. Bonds are judged by distance, up to 1.25 times the covalent radii's sum, but none is counted between a compound's cations, and only one for an H on a non-metal. Bader's charges scatter by about 0.1 e between like atoms.", "kicked_mass_Da": 17.0, "depth_of_the_O_under_the_highest_atom_Å": 1.17, "bonds_to_the_rest_Å": {"O–Hf": [2.17, 2.17]}, "bonds_within_the_group_Å": {"O–H": [0.96]}, "Bader_charges_e": {"the_kicked_O": -1.34, "the_whole_group": -0.68, "mean_of_the_atoms_that_hold_it": {"Hf": 2.62}}, "the_slab's_gap_on_these_k_points_eV": 4.21}, "frozen_removal_energy": {"about": "The energy to take the kicked atoms far away with every atom frozen, theirs and the slab's, as single points on the r²SCAN structure. The slab and the free atoms are each neutral, and each the lowest that a few starting spins led to. The other methods start from r²SCAN's electronic states, and only rVV10 has long-range dispersion. Nothing relaxes, so it's more than a desorption energy.", "eV": {"r²SCAN": 6.54, "r²SCAN+rVV10": 6.64, "PBEsol": 6.78, "RPBE": 5.97, "HSE06": 6.41}, "the_methods": "agree that it costs energy", "spread_eV": 0.81, "spread_%_of_r²SCAN's": 12.3, "moments_in_r²SCAN_μB": {"free OH": 1, "the slab that is left": 1.0}}, "trials_in_r²SCAN": [{"kick_eV": 8.0, "outcome": "OH comes clear, but would fall back", "after_fs": 129, "steps_calculated": 107, "highest_rise_of_the_group's_centre_Å": 4.12, "kinetic_energy_along_the_normal_eV": 0.03, "binding_that_remains_eV": 0.36, "spare_eV": -0.38, "gained_by_changes_of_spin_state_eV": 0.04, "drift_of_the_total_energy_%_of_the_kick": 1.4}, {"kick_eV": 8.44, "outcome": "OH leaves", "after_fs": 89, "steps_calculated": 81, "highest_rise_of_the_group's_centre_Å": 4.28, "kinetic_energy_along_the_normal_eV": 0.62, "binding_that_remains_eV": 0.44, "spare_eV": 0.11, "gained_by_changes_of_spin_state_eV": 0.04, "drift_of_the_total_energy_%_of_the_kick": 1.4}, {"kick_eV": 9.455, "outcome": "OH leaves", "after_fs": 59, "steps_calculated": 49, "highest_rise_of_the_group's_centre_Å": 3.9, "kinetic_energy_along_the_normal_eV": 2.01, "binding_that_remains_eV": 0.32, "spare_eV": 1.58, "gained_by_changes_of_spin_state_eV": 0.01, "drift_of_the_total_energy_%_of_the_kick": 1.2}], "the_slowest_flight_that_left": {"about": "In r²SCAN, after the kick of 8.44 eV. The rise, the kinetic energy and the pull are along the normal, for the centre of mass of the kicked atoms with any ligands that hung on them, less any that have broken away. Their moment is that within the PAW spheres, which hold only part of it.", "columns": ["fs", "rise_Å", "kinetic_energy_eV", "the_cell's_potential_energy_eV", "pull_back_eV_per_Å", "moment_μB"], "rows": [[5.62, 0.54, 7.38, 1.07, 3.15, 0.0], [11.84, 1.07, 5.54, 2.77, 3.51, 0.0], [17.74, 1.5, 4.12, 3.94, 3.01, 0.0], [25.74, 2.0, 2.83, 4.86, 2.22, 0.0], [36.02, 2.52, 1.81, 5.46, 1.72, 0.0], [47.8, 3.0, 1.24, 6.13, 0.82, 0.42], [62.64, 3.52, 0.93, 6.47, 0.5, 0.49], [79.29, 4.02, 0.69, 6.62, 0.38, 0.5]], "hardest_pull_eV_per_Å": 3.58, "at_a_rise_of_Å": 0.89, "as_OH_comes_clear": {"angle_from_the_normal_deg": 45, "kinetic_energy_of_its_sideways_motion_eV": 0.63, "kinetic_energy_of_its_rotation_and_vibration_eV": 0.2, "kinetic_energy_of_the_slab_eV": 0.37, "largest_move_of_an_atom_of_the_slab_Å": 0.3}}, "tests_of_the_method": {"The frozen removal energy in r²SCAN on a shifted 2×2 mesh": {"eV": 6.54, "difference_eV": 0.01, "difference_%": 0.1}, "The frozen removal energy in r²SCAN with harder or semicore PAW files at 600 eV": {"eV": 6.47, "difference_eV": -0.07, "difference_%": -1.0}}, "structure": {"about": "In Å, with atoms counted from 0.", "cell": [[11.045, 0.0, 0.0], [-0.301, 10.819, 0.0], [0.0, 0.0, 25.8]], "symbols": ["O", "O", "O", "Hf", "Hf", "O", "O", "O", "Hf", "O", "Hf", "Hf", "O", "O", "O", "O", "O", "Hf", "O", "Hf", "Hf", "O", "O", "O", "O", "O", "O", "Hf", "O", "O", "Hf", "O", "Hf", "Hf", "O", "Hf", "O", "O", "O", "Hf", "O", "H", "H", "O", "H", "H", "O", "H", "H", "O", "Hf", "O", "O", "O", "O", "O", "Hf", "Hf", "O", "O", "Hf", "O", "O", "Hf", "O", "O", "O", "O", "Hf", "O", "Hf", "O", "Hf", "O", "O", "O", "O", "Hf", "O", "Hf", "O", "Hf", "Hf", "O", "O", "O", "O", "Hf", "O", "O", "O", "O", "Hf", "H", "Br"], "positions": [[4.261, 1.958, 4.916], [9.528, 8.735, 4.066], [10.165, 4.413, 4.75], [1.026, 4.792, 4.981], [-0.088, 9.996, 4.558], [4.146, 7.474, 2.655], [6.901, 8.256, 4.61], [1.971, 3.436, 3.627], [3.057, 7.979, 4.209], [5.046, 4.194, 6.951], [2.333, 1.742, 4.914], [5.618, 2.347, 6.356], [9.872, 0.572, 5.287], [7.57, 2.533, 5.751], [1.544, 9.102, 3.87], [0.983, 5.385, 6.872], [2.018, 6.307, 4.3], [8.725, 8.243, 5.782], [9.403, 6.454, 6.39], [8.717, 4.309, 6.109], [5.617, 9.168, 6.042], [10.53, 9.066, 6.431], [4.279, 2.08, 8.061], [5.564, 0.263, 6.567], [1.72, 0.124, 5.932], [3.958, 7.954, 6.117], [6.887, 7.56, 6.973], [8.797, 1.012, 6.78], [7.66, 9.826, 6.836], [9.74, 2.813, 7.216], [-0.152, 6.857, 7.828], [7.726, 4.499, 7.956], [0.732, 10.249, 7.7], [0.517, 3.438, 7.92], [1.548, 3.061, 6.13], [6.206, 5.764, 7.69], [1.466, 8.172, 7.661], [6.846, 1.814, 8.203], [5.192, 9.052, 8.168], [3.387, 7.977, 8.179], [6.962, 5.309, 5.578], [6.879, 6.044, 4.958], [6.892, 8.544, 3.691], [1.034, 0.885, 3.479], [0.503, 1.544, 3.021], [2.618, 3.776, 3.006], [4.565, 9.685, 4.312], [4.377, 10.627, 4.22], [3.936, 6.808, 2.0], [4.172, 6.143, 8.304], [4.014, 3.961, 8.745], [9.423, 8.082, 8.84], [9.931, 0.19, 8.287], [10.334, 5.057, 8.614], [5.768, 4.434, 9.617], [2.808, 10.184, 8.549], [5.142, 0.291, 8.636], [7.391, 8.716, 8.741], [0.973, 1.487, 8.363], [3.829, 2.864, 10.574], [7.462, 3.133, 9.62], [-0.061, 3.124, 10.18], [0.49, 6.84, 9.955], [5.064, 4.273, 11.746], [6.785, 6.892, 9.401], [0.468, 9.93, 9.717], [4.447, 0.236, 10.518], [6.676, 10.434, 9.574], [10.744, 1.045, 10.012], [8.413, 4.721, 10.661], [10.401, 5.153, 10.599], [8.739, 1.653, 10.396], [2.286, 10.088, 10.75], [2.043, 4.059, 9.131], [6.313, 2.58, 11.208], [7.932, 8.659, 10.94], [3.048, 8.121, 10.248], [10.284, 8.553, 10.798], [6.272, 5.754, 12.315], [7.595, 6.537, 11.183], [4.476, 2.943, 13.09], [7.674, 10.757, 11.254], [5.001, 1.257, 12.169], [1.551, 1.247, 11.084], [9.695, 10.444, 11.41], [6.646, 0.266, 12.627], [0.964, 4.934, 11.808], [1.934, 3.272, 10.996], [9.589, 6.783, 11.652], [3.423, 5.28, 11.159], [3.144, 10.642, 12.661], [1.031, 8.643, 11.808], [2.09, 6.791, 11.462], [2.747, 10.336, 13.485], [2.989, 7.091, 13.834]], "held_atoms": [0, 1, 2, 3, 4, 5, 6, 7, 8, 9, 10, 11, 12, 13, 14, 15, 16, 17, 18, 19, 20, 21, 22, 23, 24, 25, 26, 27, 28, 29, 30, 31, 32, 33, 34, 35, 36, 37, 38, 39, 40, 41, 42, 43, 44, 45, 46, 47, 48], "kicked_atoms": [90, 93], "direction_of_the_kick": [0, 0, 1], "moves_of_over_0.2_Å_by_the_end_of_the_trial_at_8.44_eV": {"O 66": [-0.07, -0.09, 0.28], "Hf 82": [0.07, 0.04, 0.26], "O 90": [1.39, 1.32, 4.28], "H 93": [2.09, 1.34, 4.34]}}, "run_times": ["r²SCAN relaxation in VASP (95 atoms): 631 s on 16 vCPUs (AMD EPYC).", "single point in VASP (r²SCAN), 9 runs (93 to 95 atoms): 155 to 1,282 s each on 16 vCPUs (AMD EPYC, Intel Xeon).", "single points of a free atom or molecule in VASP, in several spin states (r²SCAN), 5 runs (2 atoms): 48 to 75 s each on 16 vCPUs (AMD EPYC, Intel Xeon).", "a leg of a r²SCAN trajectory in VASP, 13 runs (95 atoms): 1,808 to 6,634 s each on 16 vCPUs (AMD EPYC, Intel Xeon).", "single points in VASP (r²SCAN, r²SCAN+rVV10, PBEsol, RPBE), 2 runs (93 to 95 atoms): 280 to 354 s each on 16 vCPUs (Intel Xeon).", "single points of a free atom or molecule in VASP, in several spin states (r²SCAN, r²SCAN+rVV10, PBEsol, RPBE) (2 atoms): 126 s on 16 vCPUs (AMD EPYC).", "r²SCAN single point in VASP, with Bader's charges by critic2 (95 atoms): 205 s on 16 vCPUs (Intel Xeon).", "single points in VASP (r²SCAN, HSE06), 2 runs (93 to 95 atoms): 1,054 to 1,902 s each on 16 vCPUs (AMD EPYC).", "single points of a free atom or molecule in VASP, in several spin states (r²SCAN, HSE06) (2 atoms): 44 s on 16 vCPUs (AMD EPYC)."]}